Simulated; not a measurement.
{"material": "amorphous Si₅₂Al₄₈ oxynitride with 20% N", "family": "silicate glasses and oxynitrides", "design": {"base": "Si", "second": "Al", "second_percent": 48, "third": null, "third_percent": 0, "fourth": null, "fourth_percent": 0, "nitrogen": 20}, "nominal_atomic_percent": {"Al": 18.46, "N": 12.31, "O": 49.23, "Si": 20.0}, "method": "One cell of this glass, which learned potentials quenched from the melt and DFT then relaxed. One cell's values scatter about the glass's. Springs kept the hot anions from pairing. So fast a quench leaves more disorder than a real glass has, and the composition may really crystallise or unmix. VASP then calculated the cells in r²SCAN+rVV10 at one k-point, without spin. A cell counts as relaxed if no force is over 0.15 eV/Å. A learned potential proposes how the ions follow a strain or a field, and directions in which it slides are pinned. That can leave one cell's modulus a fifth too high. The moduli are Voigt's averages, an upper bound. Neighbours are counted within 1.32 times the cation's usual distance to its three nearest anions, and their means are over the cations. The mean bond length averages each kind of bond's median. The formation energy is from the elements' crystals and molecules, whose runs had their own cutoff and k-meshes, with no correction. The electrons' responses are plain r²SCAN's. The spectrum is of independent electrons on a finer mesh, with the empty bands raised by HSE06's shift. Tauc's line is fitted where α is 30,000 to 200,000 per cm, and no gap is given where it ends well below the cells' lowest transitions. The index is at 633 nm, from ε∞ in a finite field, with that spectrum's dispersion.", "check_against_measurements": {"summary": "Against measurements on dense films and bulk glasses of oxides and oxynitrides, this method's mean error, and its root-mean-square error in a change, were: density 1% low and 5% (45 cases); Young's modulus 18% low and 21% (29 cases); index 1% high and 3% (34 cases); dielectric constant κ 3% low and 37% (76 cases); Tauc gap 13% low and 23% (31 cases, and 1 with no value). Over amorphous materials of all sorts, they were 1% high and 2% for 50 bond lengths, and 1% high and 13% for 53 coordination numbers. No formation energy or thermal conductivity was compared.", "properties": {"density": {"bar": "met", "least_change_taken_as_resolved": "12%"}, "Young's modulus": {"bar": "missed, with an error in a change of 21% (23% among films), against a bar of 11% and 64% for predicting no change", "least_change_taken_as_resolved": "26%"}, "refractive index": {"bar": "missed, with an error in a change of 4.1% among films, against a bar of 3.5% and 19% for predicting no change", "least_change_taken_as_resolved": "7%"}, "dielectric constant κ": {"bar": "missed, with an error in a change of 37% (45% among films), against a bar of 15% and 90% for predicting no change", "least_change_taken_as_resolved": "57%"}, "Tauc gap": {"bar": "missed, with an error in a change of 23%, against a bar of 9% and 39% for predicting no change", "least_change_taken_as_resolved": "26%"}, "mean bond length": {"bar": "missed, with an error in a change of 2.7% among films, against a bar of 2% and 22% for predicting no change", "least_change_taken_as_resolved": "4%"}, "mean coordination number": {"bar": "missed, with an error in a change of 13% (15% among films), against a bar of 10% and 69% for predicting no change", "least_change_taken_as_resolved": "17%"}}}, "atoms_in_the_cell": {"Al": 18, "N": 12, "O": 49, "Si": 20}, "density_g_per_cm3": 2.89, "youngs_modulus_gpa": 119.227, "mean_coordination": 4.184, "mean_bond_length_angstrom": 1.743, "formation_energy_ev_per_atom": -2.619, "static_dielectric_constant": 7.256, "refractive_index": 1.696, "tauc_gap_ev": 5.126, "bulk_modulus_gpa": 80.598, "shear_modulus_gpa": 47.559, "electronic_dielectric_constant": 2.826, "hse06_gap_between_levels_at_gamma_ev": 4.328, "failures": [], "structure_from_the_learned_potential": {"cubic_cell_side_angstrom": 10.481, "positions_angstrom": {"Al": [[4.794, 8.454, 6.868], [10.034, 8.066, 4.925], [1.686, 3.074, 2.612], [5.575, 2.279, 7.021], [5.591, 4.222, 1.178], [7.751, 9.854, 1.835], [8.657, 4.061, 0.403], [8.567, 9.197, 9.318], [7.512, 6.663, 4.113], [10.203, 7.231, 7.872], [1.084, 6.191, 2.994], [8.41, 2.041, 5.803], [4.61, 5.616, 3.445], [10.452, 10.18, 6.781], [5.388, 8.728, 3.195], [9.695, 3.511, 3.432], [2.793, 7.788, 4.148], [7.724, 6.278, 9.23]], "N": [[7.337, 5.438, 5.61], [7.699, 6.661, 2.18], [4.847, 0.343, 10.469], [0.41, 1.993, 3.746], [6.2, 6.855, 9.996], [9.64, 3.659, 5.317], [5.183, 6.559, 7.345], [10.012, 9.963, 8.613], [2.171, 2.604, 6.043], [2.15, 9.969, 10.057], [3.662, 9.03, 3.22], [4.347, 8.647, 8.653]], "O": [[1.317, 4.454, 9.298], [5.053, 2.36, 5.048], [1.745, 3.145, 0.932], [10.398, 9.944, 4.887], [6.759, 9.84, 3.501], [0.021, 8.346, 6.588], [6.005, 8.603, 1.528], [8.854, 3.609, 1.992], [3.135, 1.046, 1.894], [6.28, 2.013, 9.025], [2.829, 2.474, 8.832], [3.447, 7.667, 5.84], [2.513, 5.562, 7.225], [1.062, 7.008, 8.925], [10.108, 1.503, 6.398], [3.03, 0.747, 4.44], [5.832, 9.244, 5.785], [5.738, 4.082, 3.034], [7.015, 9.897, 8.876], [8.576, 7.602, 8.507], [1.258, 10.102, 2.718], [9.156, 10.471, 2.656], [6.897, 4.044, 0.032], [4.217, 1.176, 7.152], [8.173, 8.282, 4.869], [8.659, 8.559, 0.612], [0.717, 4.492, 3.118], [1.656, 0.396, 7.551], [7.252, 4.904, 8.204], [0.046, 6.898, 1.798], [1.069, 7.558, 4.169], [7.421, 0.602, 0.638], [4.463, 3.027, 0.704], [5.206, 3.962, 7.198], [7.948, 0.314, 5.845], [9.409, 6.265, 4.496], [9.782, 5.709, 7.11], [8.874, 3.193, 9.371], [0.582, 1.734, 9.624], [2.916, 6.262, 3.193], [3.518, 6.121, 9.553], [4.286, 5.231, 5.159], [7.532, 2.422, 4.26], [5.592, 1.567, 2.509], [7.388, 2.651, 7.107], [8.936, 5.844, 10.473], [5.092, 5.901, 1.621], [5.703, 7.086, 3.869], [3.146, 3.251, 3.536]], "Si": [[9.065, 5.231, 5.776], [7.23, 9.622, 5.079], [2.7, 1.676, 7.432], [3.748, 6.088, 6.374], [4.518, 1.526, 1.231], [4.797, 7.025, 9.06], [2.073, 5.792, 8.807], [3.36, 2.288, 4.793], [6.275, 7.016, 1.218], [0.519, 2.53, 5.474], [6.058, 2.598, 3.687], [2.805, 10.42, 3.03], [1.617, 2.955, 9.848], [3.701, 9.81, 9.713], [10.478, 0.287, 3.463], [7.396, 3.257, 8.791], [6.229, 5.183, 6.865], [0.922, 0.183, 9.204], [6.444, 0.545, 9.846], [9.065, 7.017, 1.22]]}}, "structure_relaxed_by_dft": {"cubic_cell_side_angstrom": 10.473, "positions_angstrom": {"Al": [[4.777, 8.455, 6.875], [10.031, 8.066, 4.916], [1.691, 3.075, 2.616], [5.57, 2.267, 7.046], [5.588, 4.227, 1.167], [7.731, 9.847, 1.829], [8.66, 4.049, 0.393], [8.555, 9.192, 9.308], [7.514, 6.661, 4.108], [10.19, 7.23, 7.864], [1.089, 6.184, 2.996], [8.406, 2.044, 5.8], [4.618, 5.608, 3.445], [10.439, 10.174, 6.783], [5.392, 8.729, 3.2], [9.68, 3.509, 3.43], [2.795, 7.783, 4.141], [7.721, 6.276, 9.216]], "N": [[7.328, 5.431, 5.595], [7.71, 6.656, 2.181], [4.833, 0.35, 10.453], [0.413, 1.994, 3.737], [6.197, 6.847, 9.996], [9.634, 3.657, 5.315], [5.176, 6.555, 7.345], [9.998, 9.957, 8.609], [2.174, 2.595, 6.039], [2.137, 9.956, 10.07], [3.661, 9.018, 3.191], [4.326, 8.633, 8.657]], "O": [[1.297, 4.454, 9.292], [5.056, 2.35, 5.051], [1.748, 3.165, 0.938], [10.394, 9.943, 4.88], [6.753, 9.851, 3.508], [0.008, 8.344, 6.581], [6.032, 8.611, 1.539], [8.85, 3.593, 1.983], [3.123, 1.058, 1.89], [6.274, 2.01, 9.004], [2.821, 2.481, 8.829], [3.439, 7.666, 5.836], [2.509, 5.557, 7.218], [1.056, 7.008, 8.917], [10.101, 1.499, 6.387], [3.025, 0.742, 4.43], [5.828, 9.222, 5.786], [5.74, 4.077, 3.029], [7.003, 9.888, 8.86], [8.562, 7.601, 8.491], [1.254, 10.092, 2.707], [9.146, 10.45, 2.646], [6.898, 4.034, 0.023], [4.214, 1.158, 7.159], [8.172, 8.283, 4.857], [8.651, 8.548, 0.6], [0.716, 4.487, 3.13], [1.646, 0.396, 7.56], [7.245, 4.906, 8.19], [0.064, 6.891, 1.785], [1.072, 7.554, 4.163], [7.415, 0.609, 0.63], [4.46, 3.036, 0.693], [5.196, 3.952, 7.208], [7.944, 0.318, 5.852], [9.403, 6.269, 4.498], [9.777, 5.704, 7.107], [8.881, 3.189, 9.351], [0.578, 1.729, 9.64], [2.92, 6.245, 3.202], [3.51, 6.104, 9.551], [4.313, 5.227, 5.166], [7.537, 2.416, 4.25], [5.581, 1.561, 2.505], [7.383, 2.659, 7.097], [8.929, 5.835, 10.462], [5.096, 5.902, 1.626], [5.707, 7.084, 3.856], [3.15, 3.252, 3.538]], "Si": [[9.055, 5.227, 5.773], [7.226, 9.619, 5.082], [2.696, 1.673, 7.432], [3.748, 6.086, 6.371], [4.507, 1.534, 1.224], [4.791, 7.012, 9.064], [2.064, 5.787, 8.802], [3.364, 2.282, 4.792], [6.285, 7.016, 1.224], [0.52, 2.531, 5.471], [6.055, 2.589, 3.684], [2.803, 10.408, 3.015], [1.61, 2.956, 9.847], [3.682, 9.798, 9.715], [10.469, 0.289, 3.452], [7.395, 3.261, 8.775], [6.214, 5.173, 6.846], [0.914, 0.177, 9.209], [6.432, 0.544, 9.833], [9.071, 7.012, 1.216]]}}, "run_times": ["melt and quench on the learned potential PET-MAD-S 1.6 (with VASP's single points, to correct its pressure), 6 runs (96 to 99 atoms): 6,358 to 6,654 s each on 4 vCPUs (AMD EPYC).", "r²SCAN+rVV10 relaxation in VASP, 6 runs (96 to 99 atoms): 210 to 625 s each on 16 vCPUs (AMD EPYC, Intel Xeon).", "r²SCAN response to a field in VASP, 4 runs (96 to 99 atoms): 762 to 1,176 s each on 16 vCPUs (AMD EPYC).", "r²SCAN+rVV10 force constants in VASP, 4 runs (96 to 99 atoms): 325 to 838 s each on 16 vCPUs (AMD EPYC, Intel Xeon).", "r²SCAN+rVV10 elastic constants in VASP, 6 runs (96 to 99 atoms): 474 to 1,019 s each on 16 vCPUs (AMD EPYC, Intel Xeon).", "HSE06 levels in VASP, 4 runs (96 to 99 atoms): 83 to 252 s each on 16 vCPUs (AMD EPYC).", "r²SCAN optical spectrum in VASP, 4 runs (96 to 99 atoms): 350 to 772 s each on 16 vCPUs (AMD EPYC)."]}